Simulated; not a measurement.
{"formula": "SrCaTeSe", "space_group": "R3m", "property": "point defect", "of": {"defect": "Li on Sr's site"}, "method": {"name": "DD-RSH-CAM supercell at one k-point, with the atoms held where r²SCAN+rVV10 left them after a search in PBEsol, and corrected for its size", "program": "VASP 6.6.1, with our DFT code for the band gap and the permittivities, and pydefect 0.10.1 for the correction", "known_error": "Four deep acceptors' levels were 0.4 to 1.2 eV deeper than measured."}, "notes": ["Charges from +1 to −1 were calculated, in a supercell of 48 atoms whose images lie 11.8 Å apart. There, at one mean-value k-point, away from Γ, VASP relaxed ten defect structures with PBEsol, and then, with r²SCAN+rVV10, the best at each charge that the defect held. A relaxation stops, often at its first step in the second functional, once it is predicted to gain under 4 meV more in the first or 8 meV in the second, and that gain is counted. One that runs out of steps may have up to 50 meV left. The size correction (after Kumagai and Oba) uses a static permittivity of 10.8 to 10.9 by axis.", "Only the nearest neighbours are listed, so longer bonds may be left out.", "The remaining notes are on the crystal's structure and ground state.", "The gap in r²SCAN+rVV10 is typically 20 to 30% too narrow, by our tests.", "With spin–orbit coupling a gap in r²SCAN+rVV10 is usually too narrow, so it needn't be nearer the real one than the gap without."], "structure": {"cell": {"a": 4.442, "c": 21.86}, "sites": [["Sr", "3a", 0, 0, 0], ["Ca", "3a", 0, 0, 0.4895], ["Te", "3a", 0, 0, 0.2401], ["Se", "3a", 0, 0, 0.7486]], "relaxed_in": "r²SCAN+rVV10", "starting_structure": "a calculated one from the Alexandria database"}, "values": {"host_band_gap_eV": 2.91, "stable_charges": [0, -1], "further_charges_may_be_stable": true, "transition_levels": [{"charges": "0/-1", "above_valence_band_eV": 0.37, "below_conduction_band_eV": 2.54}]}, "ground_state": {"method": "r²SCAN+rVV10", "program": "our DFT code", "energy_above_hull_meV_per_atom": 42, "magnetic_order": "none"}, "notes_on_the_results": {"notes": ["VASP then ran DD-RSH-CAM on two of the defect's structures and on the perfect cell, with the atoms held. Those are the states that were stable in r²SCAN or might become so, and the hybrid hasn't tested any other charge. The valence-band top is the perfect cell's highest level, moved by r²SCAN's step from its k-point to the true top, and the gap of 2.9 eV is DD-RSH-CAM's by our DFT code. These values leave out spin–orbit coupling, which narrows the ground state's gap by 0.24 eV. DD-RSH-CAM's share of exact exchange falls from 100% at short range to 19% at long range, which is the inverse of the crystal's electronic permittivity, and is half way between at 0.4 Å.", "As the Fermi level rises through the gap, the defect's charge goes from 0 to −1. (0/−1) lies 0.37 eV above the valence-band top and 2.54 eV below the conduction-band bottom. No positive state was found to be stable in the gap (but no starting structure put a second hole into the first one's distortion).", "Counting from the valence-band top, the study from r²SCAN+rVV10's energies, in HSE06's gap of 2.4 eV, has (0/−1) at 0.38 eV. That puts (0/−1) 2.04 eV below HSE06's conduction-band bottom. That study's energy at a charge of 0 isn't plain r²SCAN's, whose self-interaction tends to spread a carrier. The trapped hole's energy is taken from its orbital, as calculated in the same structure without that carrier.", "At a charge of −1, it has 3 Te at 2.87 Å, where Sr had 3 Se at 3.13 Å and 3 Te at 3.28 Å (of which 3 Se are now 3.60 Å away), and lies 0.7 Å off the site. At a charge of 0, with one unpaired electron and 77% of the atoms' spin on two Te, it has 3 Se at 2.80 to 3.21 Å and 3 Te at 3.28 to 3.33 Å, where Sr had 3 Se at 3.13 Å and 3 Te at 3.28 Å, and lies 0.4 Å off the site.", "With self-interaction taken out, the study in r²SCAN traps a hole 0.38 eV from the valence-band top, at a charge of 0. Methods can differ by half an eV or more on such a carrier, even on one structure."]}, "run_times": {"this_property": ["Our DFT code, r²SCAN DFPT permittivity and Born charges with their ground state (4 atoms, 108 k-points, further k-points of its own for the field's response): 37 s on 4 vCPUs (AMD EPYC).", "Our DFT code, RPA@r²SCAN dielectric matrix at one q-point with its ground state (4 atoms, 4 k-points, 1,118 empty bands, 150 eV screening cutoff): 5 s on 16 vCPUs (AMD EPYC).", "Our DFT code, DD-RSH-CAM single point (4 atoms, 108 k-points): 13 s on 16 vCPUs (AMD EPYC).", "Our DFT code, r²SCAN single point, 2 runs (4 atoms): 6 s (108 k-points) and 10 s (338 k-points) on 4 vCPUs (AMD EPYC).", "Our DFT code, r²SCAN single point with band energies, 2 runs (4 atoms, 108 k-points): 8 s (bands at 8 k-points) and 13 s (bands at 69 k-points) on 4 vCPUs (AMD EPYC).", "Our DFT code, HSE06 single point (4 atoms, 108 k-points): 14 s on 16 vCPUs (AMD EPYC).", "Our DFT code, r²SCAN single point with band energies (4 atoms, 196 k-points, bands at 4 k-points): 7 s on 4 vCPUs (AMD EPYC).", "Our DFT code, r²SCAN DFPT Γ-point phonons, permittivity and Born charges with their ground state (4 atoms, 108 k-points, further k-points of its own for the field's response): 47 s on 4 vCPUs (AMD EPYC).", "pydefect, finite-size charge corrections, 17 runs: 1 to 3 s each on 4 vCPUs (AMD EPYC), summing to 33 s.", "Its runs, timed or not, include those on the perfect crystal, and the semilocal search for the defect's structures."]}}